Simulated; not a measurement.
{"formula": "Cs3UCl7", "space_group": "Cm", "property": "effective masses", "method": {"name": "r²SCAN+U without spin–orbit coupling or phonons, as the bare bands' conductivity masses, averaged over each edge's carriers at 300 K", "program": "The DFT code and BoltzTraP2 26.3.1"}, "notes": ["A carrier's mass is the harmonic mean over directions.", "The distance to the next band is the least at one k-point, among the states within 0.1 eV of the edge.", "The masses are averaged over magnetic domains.", "A density-of-states mass is that of one band with both spins which would hold as many carriers.", "The moments are held in their order, which a real crystal may have lost at 300 K. Another order, even of nearly the same energy, can halve or double a heavy mass.", "Values are capped at 50 mₑ. A heavier mass is only rough, and the interpolation's noise can make it far too light.", "These masses can depend strongly on the U, and with the same U two codes differed by a quarter in one of our tests. Real carriers in such a crystal may hop as small polarons, which are left out.", "In reality an actinide's 5f bands are much changed by spin–orbit coupling and by correlation, which are left out, so the figures for any edge that is made of them are only a rough guide.", "Coordinates of k are in the reciprocal axes of the conventional cell.", "The remaining notes are on the crystal's structure and ground state.", "The ground state's moments on uranium are the spins alone, without the orbital moments that spin–orbit coupling brings. The real moments on uranium, and their order, may be quite different, or they may vanish.", "In our tests on UO₂, CeO₂ and CeF₃, the gap in r²SCAN+U was about 1 to 3 eV too narrow (against the measured gaps in Chen and Kaltsoyannis, J. Phys. Chem. C 126, 11426, 2022; Lukens et al., Chemical Science, 2023; and Itoh et al., Journal of Luminescence, 2009).", "With spin–orbit coupling a gap in r²SCAN+U is usually too narrow, so it needn't be nearer the real one than the gap without.", "r²SCAN+U can choose the wrong magnetic order, or give one to a crystal that really has none."], "caution": "Some of these results are doubtful; see the notes after them.", "values": {"electron_mass_mₑ": "over 50", "electron_masses_by_direction_mₑ": {"at 16° from the normal to the bc plane": "over 50", "across that direction": "over 50"}, "electron_density_of_states_mass_mₑ": 12, "effective_density_of_conduction_states_at_300_K_per_cm3": 1e+21, "conduction_bottom_at": "zone-boundary point k = (0.5, 0.5, −0.5)", "distance_to_the_next_conduction_band_of_its_spin_eV": 0.22, "distance_to_the_conduction_bottom_of_the_other_spin_eV": 1.07, "hole_mass_mₑ": "over 50", "hole_masses_by_direction_mₑ": {"at 4° from c": "over 50", "along b": "over 50", "at 4° from the normal to the bc plane": "over 50"}, "hole_density_of_states_mass_mₑ": 15, "effective_density_of_valence_states_at_300_K_per_cm3": 1.4e+21, "valence_top_at": "zone-boundary point k = (1, 0, −0.5)", "distance_to_the_next_valence_band_of_its_spin_eV": 0.04, "distance_to_the_valence_top_of_the_other_spin_eV": 0.4}, "structure": {"cell": {"a": 11.64, "b": 10.56, "c": 8.792, "beta": 128.38}, "sites": [["Cs", "2a", 0, 0, 0], ["Cs", "4b", 0.015, 0.2731, 0.5866], ["U", "2a", 0.5573, 0, 0.137], ["Cl", "2a", 0.375, 0, 0.2242], ["Cl", "2a", 0.7097, 0, 1.0049], ["Cl", "2a", 0.8376, 0, 0.5066], ["Cl", "4b", 0.1225, 0.2607, 0.2932], ["Cl", "4b", 0.375, 0.1597, 0.836]], "relaxed_in": "r²SCAN+U (U = 1 eV on uranium)", "starting_structure": "a calculated one from the Alexandria database"}, "ground_state": {"method": "r²SCAN+U", "program": "dft", "energy_above_hull_meV_per_atom": 51, "magnetic_order": "ferromagnetic", "kind_of_order_is_decided_in_this_method": false}, "notes_on_the_results": {"notes": ["Electrons, whose edge lies at the zone-boundary point k = (0.5, 0.5, −0.5): 100 mₑ at 16° from the normal to the bc plane and 120 across that direction, with a harmonic mean of 110. Their density-of-states mass, that of one band with both spins which would hold as many carriers as all their valleys do, is 12.0 mₑ. At the edge's own wavevector, the next band of its spin lies 0.29 eV higher. Among the states within 0.1 eV of the edge, that vertical distance falls to about 0.22 eV. The other spin's edge lies about 1.07 eV higher.", "The valence band comes within 0.02 eV of its top at the zone-boundary point k = (0.5, 0.5, −0.5) too.", "Holes, whose edge lies at the zone-boundary point k = (1, 0, −0.5): 110 mₑ at 4° from c, 270 along b and 360 at 4° from the normal to the bc plane, with a harmonic mean of 190. Their band comes within 0.02 eV of that edge at the zone-boundary point k = (0.5, 0.5, −0.5), where the gap counts as direct. Their density-of-states mass, that of one band with both spins which would hold as many carriers as all their valleys do, is 14.5 mₑ. At the edge's own wavevector, the next band of its spin lies 0.08 eV lower. Among the states within 0.1 eV of the edge, that vertical distance falls to about 0.04 eV. The other spin's edge lies about 0.40 eV lower.", "The gap of these bands, 1.76 eV, is well under HSE06's, 3.23, so their edges may be other states than the real ones, or have other shapes.", "The remaining notes are on the crystal's structure and ground state.", "The magnetic order is undecided, since the lowest states are too close to rank with confidence. The spins lie 7.8 Å or more apart and hardly couple, so they would be paramagnetic at all but the lowest temperatures.", "An order of the f orbitals strains the crystal by up to 0.4% and shifts atoms by up to 0.03 Å, which is averaged out in the structure that is given."], "on_the_method": {"known_error": "We have no test on magnets or on bands as narrow as its electrons' and holes', whose masses depend strongly on the functional and the U, and whose real carriers often hop as small polarons."}}, "run_times": {"this_property": ["r²SCAN+U single point with band energies, 4 runs (11 atoms, 120 k-points, spin-polarised): from 95 s (bands at 36 k-points) to 3.4 min (bands at 320 k-points) on 16 vCPUs, summing to 8.9 min.", "BoltzTraP2, band interpolation and Boltzmann transport (11 atoms, 7 bands, 76 irreducible k-points): 3 s on 4 vCPUs (AMD EPYC).", "Together these used 2.4 vCPU-hours."]}}